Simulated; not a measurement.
{"formula": "Ru2I5Cl", "space_group": "Amm2", "property": "electric field gradients and quadrupole couplings", "method": {"name": "r²SCAN+rVV10", "program": "dft", "known_error": "In our tests on 74 crystals, 83 quadrupole couplings of various elements lay typically 10% from the measured ones, and within 25% four times in five, though small ones can be far off."}, "notes": ["The gradients are for atoms at rest. Vzz is the tensor's principal value of largest size. A coupling is the size of eQVzz/h, for the isotope's tabulated quadrupole moment Q (Stone, IAEA, INDC(NDS)-0833, 2021). A site's number counts its element's sites in the structure's order.", "Spin–orbit coupling is left out, which can move the gradients at and beside I. In our tests it moved some heavy elements' by next to nothing, and Bi's in Bi₂Se₃ by over half.", "The remaining notes are on the crystal's structure and ground state.", "The ground state's two gaps alone don't show whether spin–orbit coupling has inverted the bands."], "caution": "The crystal's structure or ground state is in some doubt; see the notes after the results.", "values": {"sites": {"Ru": {"Vzz_1e21_V_per_m2": 14.3, "asymmetry": 0.11, "isotope": "101Ru", "quadrupole_coupling_size_MHz": 160, "highest_NQR_line_MHz": 47.8}, "I1": {"Vzz_1e21_V_per_m2": -65.7, "asymmetry": 0.09, "isotope": "127I", "quadrupole_coupling_size_MHz": 1093, "highest_NQR_line_MHz": 327}, "I2": {"Vzz_1e21_V_per_m2": -61.6, "asymmetry": 0.27, "isotope": "127I", "quadrupole_coupling_size_MHz": 1025, "highest_NQR_line_MHz": 303}, "I3": {"Vzz_1e21_V_per_m2": -69.5, "asymmetry": 0.04, "isotope": "127I", "quadrupole_coupling_size_MHz": 1155, "highest_NQR_line_MHz": 347}, "Cl": {"Vzz_1e21_V_per_m2": -20.0, "asymmetry": 0.05, "Vzz_axis": "along b", "isotope": "35Cl", "quadrupole_coupling_size_MHz": 39.5, "highest_NQR_line_MHz": 19.8}}}, "structure": {"cell": {"a": 6.106, "b": 12.088, "c": 6.826}, "sites": [["Ru", "4c", 0.2786, 0, 0], ["I", "2a", 0, 0, 0.3053], ["I", "4d", 0, 0.1509, 0.8372], ["I", "4e", 0.5, 0.1611, 0.1715], ["Cl", "2b", 0.5, 0, 0.7145]], "relaxed_in": "r²SCAN+rVV10", "starting_structure": "a calculated one from the Open Quantum Materials Database"}, "ground_state": {"method": "r²SCAN+rVV10", "program": "dft", "energy_above_hull_meV_per_atom": 12, "magnetic_order": "none"}, "notes_on_the_results": {"notes": ["By Löwdin's projections, Cl's p orbital along the axis of Vzz holds 1.99 electrons, and the two across it 1.66 each on average. These counts move charge from anions to cations, so they compare only between sites with like neighbours, and to about 0.03 electron. In our tests such counts followed large changes of a gradient, but not always those of about 10%.", "At Ru, I1, I2 and I3, a coarser mesh of k-points may change the gradient by up to a quarter, or by 0.04 × 10²¹ V/m² where it is small.", "The remaining notes are on the crystal's structure and ground state.", "The ground state's bands, in r²SCAN+rVV10, touch or overlap only slightly, and that functional can close a real gap."]}, "run_times": {"this_property": ["r²SCAN+rVV10 single point with electric field gradients, 2 runs (8 atoms): 14 s (768 k-points) and 38 s (1,536 k-points) on 16 vCPUs.", "r²SCAN+rVV10 single point (8 atoms, 320 k-points): 95 s on 4 vCPUs (Intel Xeon).", "Together these used 20 vCPU-minutes."]}}